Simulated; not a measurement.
{"formula": "C19H12INO", "space_group": "P2_1", "property": "spin–orbit splittings at the band edges", "method": {"name": "r²SCAN with spin–orbit coupling", "program": "dft", "known_error": "In our tests on 11 semiconductors with no atom heavier than tellurium, r²SCAN's split-off energies were typically 5% under the measured ones (in Carrier and Wei, arXiv:cond-mat/0403409), while its gaps are usually too narrow, and its spin splittings have had only one test against measurement (Sakano et al., arXiv:1205.3005)."}, "notes": ["The bands, and so the gap, were made self-consistent with spin–orbit coupling, with no atom moved.", "Coordinates of k are in the reciprocal axes of the conventional cell.", "The remaining notes are on the crystal's structure and ground state.", "In a crystal of molecules, the gap in r²SCAN+rVV10 was typically 35 to 45% narrower than by G₀W₀ in our tests."], "caution": "The crystal's structure or ground state is in some doubt; see the notes after the results.", "values": {"r²SCAN_gap_without_the_coupling_eV": 2.72, "r²SCAN_gap_with_the_coupling_eV": 2.7, "valence_top_at": "near k = (0.04, 0.21, 0.04)", "conduction_bottom_at": "near k = (0, 0.04, 0)", "valence_spin_splitting_meV": 17, "valence_spin_splitting_coefficient_α_eV_Å": 0.09, "conduction_spin_splitting_meV": 1, "conduction_spin_splitting_coefficient_α_eV_Å": "under 0.05"}, "structure": {"cell": {"a": 7.591, "b": 7.867, "c": 12.563, "beta": 98.53}, "sites": [["C", "2a", -0.0185, 0, 0.2871], ["C", "2a", 0.0928, 0.6698, 0.5653], ["C", "2a", 0.0774, 0.1531, 0.4894], ["C", "2a", 0.1408, 0.5918, 0.6662], ["C", "2a", 0.1564, 0.6129, 0.0476], ["C", "2a", 0.1581, 0.9834, 0.3403], ["C", "2a", 0.1789, 0.723, 0.9661], ["C", "2a", 0.1972, 0.6676, 0.1551], ["C", "2a", 0.2053, 0.0588, 0.4438], ["C", "2a", 0.2425, 0.8898, 0.9879], ["C", "2a", 0.2548, 0.8303, 0.1813], ["C", "2a", 0.2729, 0.0024, 0.9048], ["C", "2a", 0.2788, 0.9456, 0.097], ["C", "2a", 0.2881, 0.8934, 0.2931], ["C", "2a", 0.3332, 0.1648, 0.9276], ["C", "2a", 0.3392, 0.1139, 0.1181], ["C", "2a", 0.3643, 0.2208, 0.0353], ["C", "2a", 0.3805, 0.0323, 0.4974], ["C", "2a", 0.499, 0.9412, 0.4497], ["H", "2a", 0.0567, 0.4374, 0.7898], ["H", "2a", 0.1079, 0.4851, 0.0301], ["H", "2a", 0.1158, 0.21, 0.5682], ["H", "2a", 0.1916, 0.7411, 0.53], ["H", "2a", 0.1475, 0.6827, 0.8829], ["H", "2a", 0.2763, 0.6022, 0.7074], ["H", "2a", 0.249, 0.9576, 0.8222], ["H", "2a", 0.3597, 0.248, 0.863], ["H", "2a", 0.365, 0.1591, 0.2004], ["H", "2a", 0.365, 0.4153, 0.5153], ["H", "2a", 0.4196, 0.0836, 0.5777], ["H", "2a", 0.4108, 0.3493, 0.0531], ["O", "2a", 0.4249, 0.2934, 0.6943], ["N", "2a", 0.4545, 0.8743, 0.3471], ["I", "2a", 0.1675, 0.4939, 0.2784]], "relaxed_in": "r²SCAN+rVV10", "starting_structure": "a measured one from the Crystallography Open Database"}, "ground_state": {"method": "r²SCAN+rVV10", "program": "dft", "energy_above_hull_meV_per_atom": 281, "magnetic_order": "none"}, "notes_on_the_results": {"notes": ["Without the coupling, neither edge is a threefold level that lies clear of the other bands, so no split-off energy is given.", "Spins at the valence edge: the band's two branches lie 17 meV apart. The edge lies 0.172 Å⁻¹ from Γ, where time reversal makes them meet, and 11 meV higher than the band there. Near Γ they part by 2αk, with a linear coefficient α of 0.09 eV Å along [0 1 0], under 0.05 roughly along [2 0 −1], and next to nothing at right angles to both. The spins turn the opposite way to k as k goes round the point, in Dresselhaus's pattern. Their component along any one axis makes up at most 79% of their squared length, with each direction of k weighted by its splitting squared. Rashba's pattern makes up 1% of the spins' squared length, with the same weights.", "Spins at the conduction edge: the band's two branches lie 1.1 meV apart. The edge lies 0.033 Å⁻¹ from Γ, where time reversal makes them meet, and under 1 meV lower than the band there. Near Γ they have no splitting that is linear in k, or one with a coefficient under 0.05 eV Å. The fit gives about 0.016, which is too small to be resolved here.", "The remaining notes are on the crystal's structure and ground state.", "Its volume ends 5% smaller and its cell's a ends 8% shorter than in the measured structure from which it began. The calculation leaves out thermal and zero-point expansion."]}, "run_times": {"this_property": ["r²SCAN single point, 2 runs (68 atoms): 24 s (12 k-points) and 56 s (60 k-points) on 16 vCPUs (Intel Xeon).", "r²SCAN single point with band energies, 2 runs (68 atoms, 12 k-points): 10 s (bands at 5 k-points) and 39 s (bands at 42 k-points) on 16 vCPUs.", "r²SCAN+SOC single point with band energies (68 atoms, 12 k-points, with a search for the band edges over many further k-points): 11 min on 16 vCPUs (Intel Xeon).", "Together these used 3.4 vCPU-hours."]}}